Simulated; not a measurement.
{"formula": "Sc3Ru2RhSn3", "space_group": "P-62m", "property": "plasma frequency and Fermi velocity", "method": {"name": "r²SCAN", "program": "The DFT code and BoltzTraP2 26.3.1", "known_error": "In our tests on 28 metals, its plasma frequencies missed the measured ones by 13% in the median and were mostly too high, most of all in the magnets Fe and FeSn, at 1.7 and 2.6 times the measured."}, "notes": ["BoltzTraP2 interpolated the bands from 660 irreducible k-points. The sums over the Fermi surface are at 300 K, without spin–orbit coupling. The plasma frequency is Drude's, unscreened. All electrons are taken to have one mean free path λ, which isn't calculated. Correlations that make electrons heavier are left out."], "structure": {"cell": {"a": 7.547, "c": 3.397}, "sites": [["Sc", "3f", 0.3918, 0, 0], ["Ru", "2d", "1/3", "2/3", 0.5], ["Rh", "1a", 0, 0, 0], ["Sn", "3g", 0.7219, 0, 0.5]], "relaxed_in": "r²SCAN", "starting_structure": "a calculated one from the Alexandria database"}, "values": {"plasma_frequency_eV": 3.17, "rms_fermi_velocity_1e5_m_per_s": 2.94, "resistivity_times_mean_free_path_1e-16_ohm_m2": 16.6, "lowest_plasma_frequency_eV": 2.77, "highest_plasma_frequency_eV": 3.84, "resistivity_times_mean_free_path_along_best_axis_1e-16_ohm_m2": 11.1, "resistivity_times_mean_free_path_along_worst_axis_1e-16_ohm_m2": 22.2}, "ground_state": {"method": "r²SCAN", "program": "dft", "energy_above_hull_meV_per_atom": 74, "magnetic_order": "none"}, "notes_on_the_results": {"notes": ["The plasma frequency is 2.77 eV in the ab plane and 3.84 along c, with a root mean square of 3.17. On their own k-mesh, these sums have 0.83 states per eV and atom at the Fermi level.", "The resistivity times λ is 22.2 × 10⁻¹⁶ Ω m² in the ab plane and 11.1 along c, with a harmonic mean of 16.6."]}, "run_times": {"this_property": ["r²SCAN single point with band energies, 2 runs (9 atoms, 324 k-points): 26 s (bands at 56 k-points) and 35 s (bands at 120 k-points) on 4 vCPUs (AMD EPYC).", "r²SCAN single point with band energies, 5 runs (9 atoms, 324 k-points): from 14 s to 26 s (both of those: bands at 320 k-points) on 16 vCPUs (AMD EPYC), summing to 98 s.", "BoltzTraP2, band interpolation and Boltzmann transport, 4 runs (9 atoms, 4 bands): from 3 s (56 irreducible k-points) to 6 s (660 irreducible k-points) on 4 vCPUs (AMD EPYC), summing to 16 s.", "Together these used 31 vCPU-minutes."]}}